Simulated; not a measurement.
{"formula": "Ba2LaPaO6", "space_group": "P2_1/c", "property": "lattice thermal conductivity", "of": {"temperature_K": 600}, "method": {"name": "the phonons' Boltzmann equation with three-phonon, four-phonon and isotope scattering, and wave-like tunnelling between branches, on forces from r²SCAN", "program": "The DFT code, phono3py 4.13 and FourPhonon 1.3, with our own scripts for the force constants", "known_error": "In our tests near 300 K, some in PBEsol, crystals that were too anharmonic for this method or had imaginary modes came out at 0.3 to 4 times the measured value."}, "notes": ["The crystal is taken as perfectly ordered, and any mixing of its elements on one kind of site, as in a solid solution, would usually lower the conductivity, and greatly if their masses differ widely.", "Pa is taken as one isotope, and the defects that radioactive decay leaves in a real crystal, which lower its conductivity, are left out.", "Wavevectors q are in the reciprocal axes of the conventional cell.", "The vibrations are calculated without spin–orbit coupling, which can shift them with such heavy atoms.", "The remaining notes are on the crystal's structure and ground state.", "Few compounds of Pa have been made, so a missing competing phase is likelier than usual.", "Where empty 5f levels set the gap, that in r²SCAN can be far narrower than a hybrid functional's, and we haven't tested it against measurement.", "With spin–orbit coupling a gap in r²SCAN is usually too narrow, so it needn't be nearer the real one than the gap without."], "caution": "Some of these results are doubtful; see the notes after them.", "structure": {"cell": {"a": 6.307, "b": 6.345, "c": 10.91, "beta": 125.12}, "sites": [["Ba", "4e", 0.2589, 0.031, 0.7498], ["La", "2a", 0, 0, 0], ["Pa", "2d", 0.5, 0, 0.5], ["O", "4e", 0.1737, 0.0279, 0.2636], ["O", "4e", 0.2727, 0.7007, 0.0463], ["O", "4e", 0.3515, 0.225, 0.051]], "relaxed_in": "r²SCAN", "starting_structure": "a calculated one from the Alexandria database"}, "values": {"conductivity_W_per_m_K": null}, "ground_state": {"method": "r²SCAN", "program": "dft", "energy_above_hull_meV_per_atom": 0, "magnetic_order": "none"}, "notes_on_the_results": {"notes": ["The conductivity isn't settled, since at 600 K the calculated widths of its phonons are on average 11.1% of their frequencies, and we trust this perturbation theory only up to 8%. The fitted force constants give no imaginary phonon.", "The solution itself came to 1.17 W/(m K), as a mean over directions. That and the figures below may be far off, and count as no values. In our tests, crystals that were too anharmonic mostly came out at 0.4 to 0.9 times their measured conductivities, but CuI at 4 times. The force constants were fitted to the forces in 70 randomly displaced supercells, with Born charges found by perturbation theory with r²SCAN.", "By direction, the solution came to 1.21 W/(m K) along a, 1.14 along b and 1.16 along c.", "The heat capacity is 2.24 MJ/(m³ K). In displacements as large as classical thermal motion's, the cubic forces are 22% of the harmonic ones. The strongest bonds set that figure, which says little of a loosely held atom. Over all the modes, most of which carry little heat, the phonons' widths are on average 11.1% of their frequencies. Four-phonon collisions make 24% of the scattering of those that carry the heat.", "Half of the heat is carried by phonons below 40 cm⁻¹, and nine tenths below 239, in a spectrum that reaches 695 and whose widest gap runs from 622 to 672. Half is carried by free paths of over 11 nm, in modes that hold 0.38% of the heat capacity. Half is carried by phonons that are faster than 2.3 km/s, and half by those that live longer than 4.7 ps. These medians follow whichever modes still carry the heat, so more scattering can raise them.", "By frequency, in steps of 50 cm⁻¹ from zero, the shares of the heat are 66, 13, 8, 2, 2, 2, 2 and 3%, with 3% above 400. By branch, counted from the lowest at each wavevector, the first 6 carry 23, 25, 24, 1, 1 and 1%, and the other 54 together 27%.", "These are the 8 modes with the largest shares of the heat on this mesh of 405 wavevectors, each with its number of equivalent wavevectors, its frequency, speed and lifetime, and their joint share: branch 3 at q = (1/9, 0, −1/5), ×2, 34 cm⁻¹, 4.9 km/s, 9.4 ps, 3.8%; branch 3 at q = (0, 1/9, 0), ×2, 29 cm⁻¹, 4.8 km/s, 10 ps, 3.5%; branch 3 at q = (0, 0, 1/5), ×2, 37 cm⁻¹, 4.8 km/s, 7.7 ps, 3.1%; branch 3 at q = (0, 1/9, 1/5), ×4, 46 cm⁻¹, 4.6 km/s, 4.8 ps, 2.9%; branch 3 at q = (1/9, 1/9, −1/5), ×4, 44 cm⁻¹, 4.6 km/s, 4.8 ps, 2.8%; branch 3 at q = (1/9, 0, 0), ×2, 35 cm⁻¹, 4.7 km/s, 6.8 ps, 2.6%; branch 1 at q = (0, 1/9, 0), ×2, 15 cm⁻¹, 2.5 km/s, 27 ps, 2.6%; branch 2 at q = (0, 1/9, 0), ×2, 16 cm⁻¹, 2.7 km/s, 22 ps, 2.4%. The modes nearest Γ also stand for the longer waves that the mesh misses, so their shares, and those of the lowest frequencies, depend on the mesh. The four-phonon rates are sampled at random, so the lifetime and share of a mode that is scattered mostly that way can be far off.", "It would be 19% higher without four-phonon scattering, the same with one isotope of each element, and the same by relaxation times, which treat every collision as resisting the flow. Tunnelling between modes gives 45% of it, or 0.53 W/(m K), which is left out of the shares of the heat above. Our own correction for the longest sound waves, which phono3py's mesh samples poorly, gives 9% of the conductivity. In grains of 100 nm, whose walls scatter every phonon, it is 1.06 W/(m K), or 91% as much. That includes 0.53 W/(m K) of tunnelling, which was calculated again with the walls' scattering added to the modes' widths. Of the heat in those grains, tunnelling aside, half is carried below 45 cm⁻¹ and nine tenths below 277, and the lowest three branches carry 65%. With tunnelling, the conductivity within such a grain is 1.11 W/(m K) along a, 1.02 along b and 1.06 along c. Tunnelling isn't calculated again for the mean values without four-phonon scattering and with one isotope of each element, but is held at 0.53 W/(m K).", "By the fitted force constants, the lowest optical mode at Γ is 66 cm⁻¹, with 48% of its kinetic energy on Ba, 36% on Pa and 14% on O; and the lowest mode of the waves that double the cell, at q = (0, 0, 1/2), is 44 cm⁻¹, with 42% of its kinetic energy on Ba, 24% on Pa, 19% on La and 15% on O. A mode can be low because its atoms are heavy, so these shares needn't show which atom is held most loosely.", "At 600 K its phonons are strongly damped. Heat then also shifts their frequencies, which is left out, and can change the value by a third or more.", "A separate calculation of its harmonic spectrum, by frozen waves, found no imaginary mode at its own wavevectors."]}, "run_times": {"this_property": ["Drawing of randomly displaced supercells: 2 s on 4 vCPUs (AMD EPYC).", "r²SCAN single point, 70 runs: from 7 s (60 atoms, 4 k-points) to 57 s (80 atoms, 4 k-points) on 16 vCPUs, summing to 26 min.", "r²SCAN single point, 4 runs (80 atoms, 2 k-points): 40 to 41 s each on 4 vCPUs (Intel Xeon), summing to 2.7 min.", "r²SCAN DFPT permittivity and Born charges with their ground state (20 atoms, 36 k-points, 4×4×4 k-mesh for the field's response in a reduced basis): 4.6 min on 16 vCPUs (Intel Xeon).", "phono3py and FourPhonon, phonon Boltzmann transport with three-phonon scattering and randomly sampled four-phonon processes, after a fit of force constants to given forces (20 atoms, 405 three-phonon q-points): 5.3 min on 16 vCPUs (Intel Xeon).", "Together these used 9.7 vCPU-hours."]}}